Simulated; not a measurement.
{"reaction": "Ge(NH2)(NMe2)3 → Ge(NMe2)3 + NH2", "what": "Loss of NH2 from aminotris(dimethylamino)germane as a radical, in the gas", "ligands": {"NH2": "amido", "NMe2": "dimethylamido"}, "about": "Each species is calculated as one uncharged molecule in vacuum, in its lowest form found, whatever its form in a real solid, liquid or vapour. Molecules are chosen to fill series, and some have never been made.", "series": ["Loss of NH2 from M(NH2)(NMe2)3 as a radical, in the gas", "Loss of X from Ge(NMe2)3X as a radical, in the gas", "Loss of NH2 from Ge(NH2)Z3 as a radical, in the gas", "Loss of NH2 from Ge(NH2)ₙ(NMe2)₄₋ₙ as a radical, in the gas"], "method": {"program": "The DFT code, in Gaussian basis sets, with all electrons and scalar relativity (X2C).", "structures": "Shapes, conformers and spins were searched with the learned potential OrbMol-v2. The lowest few of each spin were then relaxed in PBE0-D3(BJ), which also gave the harmonic vibrations. That used x2c-TZVPPall on C and H, and the energies' basis on other atoms.", "energies": "Single points on those structures, each with a search for lower electronic states, in x2c-TZVPPall (quadruple zeta from K on) with added diffuse functions, and with no counterpoise correction. Open shells are unrestricted, and so is a singlet where that lowers it. Each species has the spin that is lowest in ωB97M-V, which is the main method. ωB97M(2) is a double hybrid.", "CCSD(T)": "On restricted Hartree–Fock orbitals, in x2c-TZVPPall, plus MP2's change on going to x2c-QZVPPall with added diffuse functions. Hf to Hg instead have cc-pwCVTZ-PP and cc-pwCVQZ-PP, with core potentials. The valence is correlated, with any shells just under it, and the rest is frozen. It isn't extrapolated to a complete basis.", "thermal_terms": "An ideal gas at 1 bar, of rigid rotors with PBE0-D3(BJ)'s unscaled harmonic vibrations. The entropy of modes under about 100 cm⁻¹ is damped by Grimme's formula. Only one conformer counts, so entropies and free energies of floppy molecules are rough. All the methods share these terms, and the spin–orbit shift.", "charges_and_bond_orders": "Intrinsic charges and spin populations come from the DFT code's own form of intrinsic atomic orbitals, and bond orders are Wiberg–Mayer indices in similar orbitals.", "spin_orbit_coupling": "Only degenerate radicals' first-order lowering is counted, from their PBE0 orbitals, or for a free atom from the DFT code's built-in PBE atom."}, "check_against_measurements": "This reaction counts as unchecked, as the check had too few cases like it. On 36 measured main-group bond enthalpies (nearly all to H, halogens or alkyls, and none of them to Ga or In), ωB97M-V is off by a mean of 10 kJ/mol (3.1%), and passes the marks that were set beforehand.", "check_of_the_search": "Of 139 random reactions that were searched again, with 2.5 times the effort and other random starts, 0 of 263 species and 2 of 32 saddles came out over 4 kJ/mol lower. The largest fall in a barrier was 41 kJ/mol (13%). The reaction enthalpies moved by a mean of 0.1 kJ/mol (0.04%). That leaves out 1 whose repeat hadn't ended.", "products_less_reactants": {"enthalpy_at_298_K_kJ_per_mol": {"ωB97M-V": 359.7, "PBE0-D3(BJ)": 341.7, "r²SCAN-D4": 319.5, "ωB97M(2)": 365.9, "CCSD(T)": 363.7}, "agreement": "The 5 values agree on its sign. They span 46 kJ/mol, or 13% of ωB97M-V's.", "its_parts_kJ_per_mol": {"ωB97M-V electronic energy": 376.6, "spin–orbit shift": 0.0, "PBE0-D3(BJ) zero-point energy": -22.2, "heating to 298 K": 5.3}, "PBE0-D3(BJ)_entropy_at_298_K_J_per_mol_K": 168, "ωB97M-V_Gibbs_energy_at_1_bar_kJ_per_mol": {"298 K": 310, "500 K": 275, "700 K": 241}, "D3(BJ)_dispersion's_part_of_PBE0's_value_kJ_per_mol": 11.7}, "the_broken_bond_in_PBE0-D3(BJ)": {"ligand": "NH2", "distances_Å": {"Ge–N": 1.834}, "bond_order": 0.86, "relaxed_force_constant_N_per_m": 312, "ligand's_intrinsic_charge_e": -0.33, "ligand's_Bader_charge_e": -0.54, "electronic_energy_to_part_the_unrelaxed_fragments_kJ_per_mol": 382, "their_relaxation_afterwards_kJ_per_mol": {"the rest": -22, "the ligand": -2}}, "ceilings_on_the_rate": {"method": "A rough ceiling, as no path was searched: the equilibrium constant, times the rate at which the two products would rejoin if every collision of hard spheres 5 Å across did so, and at most kT/h. A barrier to rejoining, a change of spin or the need to line up makes the real rate lower, perhaps by powers of ten. It's the forward rate alone, in the high-pressure limit, so a small molecule at a reactor's pressure can be far slower, and a surface far faster. The rates aren't checked against measurements, and an error of 10 kJ/mol changes one 8-fold at 300 °C. The methods share their entropies, whose error can be tenfold too, and isn't in the spread.", "200 °C": {"log10_of_the_rate_per_s": {"ωB97M-V": -20.9, "PBE0-D3(BJ)": -18.9, "r²SCAN-D4": -16.4, "ωB97M(2)": -21.6, "CCSD(T)": -21.3}, "spread_across_methods_in_powers_of_ten": 5.1, "in_ωB97M-V": {"set_by": "the products' parting", "ΔH_kJ_per_mol": 359, "log10_of_the_prefactor_of_exp(−ΔH/RT)_per_s": 18.8}}, "300 °C": {"log10_of_the_rate_per_s": {"ωB97M-V": -14.0, "PBE0-D3(BJ)": -12.3, "r²SCAN-D4": -10.3, "ωB97M(2)": -14.5, "CCSD(T)": -14.3}, "spread_across_methods_in_powers_of_ten": 4.2, "in_ωB97M-V": {"set_by": "the products' parting", "ΔH_kJ_per_mol": 359, "log10_of_the_prefactor_of_exp(−ΔH/RT)_per_s": 18.7}}, "400 °C": {"log10_of_the_rate_per_s": {"ωB97M-V": -9.1, "PBE0-D3(BJ)": -7.8, "r²SCAN-D4": -6.0, "ωB97M(2)": -9.6, "CCSD(T)": -9.5}, "spread_across_methods_in_powers_of_ten": 3.6, "in_ωB97M-V": {"set_by": "the products' parting", "ΔH_kJ_per_mol": 358, "log10_of_the_prefactor_of_exp(−ΔH/RT)_per_s": 18.6}}}, "species": [{"species": "Ge(NH2)(NMe2)3", "name": "aminotris(dimethylamino)germane", "formula": "C6H20GeN4", "spin": "singlet", "starts_relaxed": {"by the learned potential": 32, "by DFT, until clearly higher": 2}, "in_PBE0-D3(BJ)": {"bonds_to_the_centre": [{"ligand": "NH2", "count": 1, "distances_Å": {"Ge–N": 1.834}, "bond_order": 0.86, "relaxed_force_constant_N_per_m": 312, "ligand's_intrinsic_charge_e": -0.33}, {"ligand": "NMe2", "count": 3, "distances_Å": {"Ge–N": 1.828}, "bond_order": 0.82, "relaxed_force_constant_N_per_m": 317, "ligand's_intrinsic_charge_e": -0.33}], "angles_degrees": {"N–Ge–N": [105, 119]}, "centre's_charge_e": {"intrinsic": 1.32, "Bader": 2.19}, "dipole_moment_D": 0.56, "highest_filled_level_eV": -5.75, "orbital_gap_eV": 5.45, "zero_point_energy_kJ_per_mol": 717.5, "entropy_at_298_K_J_per_mol_K": 534, "strongest_harmonic_infrared_bands_[cm⁻¹,km/mol]": [[593, 221], [997, 311], [2958, 402], [2967, 195], [3022, 346]], "atoms_Å": "Ge 0.000 0.000 0.000; N -1.016 1.519 -0.146; H -1.588 1.693 0.668; H -1.614 1.519 -0.961; C 1.794 -0.861 1.989; N 0.944 0.219 1.550; C 1.493 1.518 1.859; H 1.889 -0.853 3.082; H 2.812 -0.796 1.574; H 1.373 -1.824 1.695; H 2.505 1.659 1.448; H 0.857 2.308 1.460; H 1.562 1.653 2.945; C -1.498 -1.903 1.433; N -0.831 -1.619 0.185; C -1.538 -2.156 -0.952; H -0.967 -1.439 2.265; H -1.529 -2.985 1.610; H -2.538 -1.540 1.450; H -1.037 -1.879 -1.880; H -2.580 -1.801 -1.010; H -1.572 -3.250 -0.897; C 1.431 1.086 -2.181; N 0.895 -0.116 -1.590; C 1.733 -1.268 -1.818; H 2.455 1.306 -1.839; H 1.468 0.989 -3.273; H 0.806 1.945 -1.938; H 2.763 -1.122 -1.456; H 1.323 -2.146 -1.317; H 1.795 -1.490 -2.890"}}, {"species": "Ge(NMe2)3", "name": "tris(dimethylamido)germanium", "formula": "C6H18GeN3", "spin": "doublet", "⟨S²⟩_in_ωB97M-V": 0.757, "starts_relaxed": {"by the learned potential": 32, "by DFT, until clearly higher": 1}, "in_PBE0-D3(BJ)": {"bonds_to_the_centre": [{"ligand": "NMe2", "count": 3, "distances_Å": {"Ge–N": 1.858}, "bond_order": 0.9, "relaxed_force_constant_N_per_m": 247, "ligand's_intrinsic_charge_e": -0.27}], "angles_degrees": {"N–Ge–N": [105]}, "centre's_charge_e": {"intrinsic": 0.8, "Bader": 1.46}, "centre's_intrinsic_spin_population": 0.47, "dipole_moment_D": 0.06, "highest_filled_level_eV": -4.84, "orbital_gap_eV": 2.62, "zero_point_energy_kJ_per_mol": 644.9, "entropy_at_298_K_J_per_mol_K": 507, "strongest_harmonic_infrared_bands_[cm⁻¹,km/mol]": [[984, 304], [1237, 130], [2961, 371], [2970, 409], [3021, 236]], "atoms_Å": "Ge 0.000 0.000 0.000; C 1.467 -2.336 -0.831; N 0.511 -1.324 -1.198; C 0.576 -0.965 -2.593; H 2.510 -2.037 -1.021; H 1.364 -2.580 0.226; H 1.283 -3.248 -1.414; H -0.145 -0.178 -2.822; H 0.332 -1.833 -3.218; H 1.570 -0.608 -2.901; C -0.430 -0.677 2.765; N 0.504 -0.639 1.670; C 1.859 -0.383 2.091; H -0.461 0.261 3.341; H -0.145 -1.473 3.465; H -1.431 -0.890 2.394; H 2.211 -1.192 2.743; H 2.529 -0.337 1.229; H 1.967 0.559 2.649; C -2.592 -0.682 -1.055; N -1.858 -0.044 0.007; C -2.542 1.098 0.559; H -2.039 -1.545 -1.424; H -2.801 -0.011 -1.902; H -3.561 -1.031 -0.676; H -1.939 1.569 1.339; H -3.490 0.787 1.014; H -2.775 1.867 -0.192"}}, {"species": "NH2", "name": "aminyl radical", "formula": "H2N", "smiles": "[NH2]", "spin": "doublet", "⟨S²⟩_in_ωB97M-V": 0.753}], "run_times": ["search over shapes, conformers and spins, with the learned potential OrbMol-v2, 3 runs (3 to 31 atoms): 13 to 280 s each on 4 vCPUs (AMD EPYC).", "PBE0-D3(BJ) relaxations and vibrations, in the DFT code, 2 runs (28 to 31 atoms): 199 to 204 s each on 16 vCPUs (AMD EPYC).", "single points in four functionals, with PBE0's charges and bond orders, in the DFT code, 2 runs (28 to 31 atoms): 60 to 92 s each on 16 vCPUs (AMD EPYC).", "PBE0-D3(BJ) relaxations and vibrations, in the DFT code (3 atoms): 11 s on 4 vCPUs (AMD EPYC).", "single points in four functionals, with PBE0's charges and bond orders, in the DFT code (3 atoms): 13 s on 4 vCPUs (AMD EPYC).", "CCSD(T) in a triple-zeta basis, and MP2 in a quadruple-zeta one, in the DFT code (31 atoms): 60 s on one H100.", "CCSD(T) in a triple-zeta basis, and MP2 in a quadruple-zeta one, in the DFT code (28 atoms): 80 s on one H200.", "CCSD(T) in a triple-zeta basis, and MP2 in a quadruple-zeta one, in the DFT code (3 atoms): 6 s on 4 vCPUs (AMD EPYC).", "PBE0-D3(BJ) single points of the two unrelaxed fragments, in the DFT code (28 atoms): 26 s on 8 vCPUs (AMD EPYC)."]}